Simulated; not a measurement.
{"formula": "CoNiP", "space_group": "P4/nmm", "property": "electric field gradients and quadrupole couplings", "method": {"name": "r²SCAN", "program": "our DFT code", "known_error": "In our tests on 74 crystals, 83 quadrupole couplings of various elements lay typically 10% from the measured ones, and within 25% four times in five, though small ones can be far off."}, "notes": ["The gradients are for atoms at rest. Vzz is the tensor's principal value of largest size. A coupling is the size of eQVzz/h, for the isotope's tabulated quadrupole moment Q (Stone, IAEA, INDC(NDS)-0833, 2021).", "The gradient at Ni is less sure than the known error says. In our repeats of gradients over 0.3 × 10²¹ V/m² that passed our other checks, our DFT code's and VASP's sizes differed by over a quarter at 17 of 48 sites of Ni and 12 of 44 of Ir, against 4% of all others.", "The remaining notes are on the crystal's structure and ground state.", "r²SCAN puts the magnetic metals Cr, Fe and Co too low in energy beside many of their compounds, so one that has been made can seem unstable, most of all where that element is among its competing phases."], "caution": "Some of these results are doubtful; see the notes after them.", "values": {"sites": {"Co": {"Vzz_1e21_V_per_m2": -0.48, "asymmetry": 0.0, "Vzz_axis": "along c (towards a neighbouring P)", "isotope": "59Co", "quadrupole_coupling_size_MHz": 4.85, "highest_NQR_line_MHz": 1.04}, "Ni": {"Vzz_1e21_V_per_m2": 2.11, "asymmetry": 0.0, "isotope": "61Ni", "quadrupole_coupling_size_MHz": 8.25, "highest_NQR_line_MHz": 4.13}, "P": {"Vzz_1e21_V_per_m2": -2.9, "asymmetry": 0.0}}}, "structure": {"origin_choice": 2, "cell": {"a": 3.359, "c": 5.671}, "sites": [["Co", "2c", 0.25, 0.25, 0.3687], ["Ni", "2a", 0.75, 0.25, 0], ["P", "2c", 0.25, 0.25, 0.7373]], "relaxed_in": "r²SCAN", "starting_structure": "a calculated one from the Alexandria database"}, "ground_state": {"method": "r²SCAN", "program": "our DFT code", "energy_above_hull_meV_per_atom": 82, "magnetic_order": "none"}, "notes_on_the_results": {"notes": ["By Löwdin's projections, Co's d orbitals hold 8.05 electrons, and dxy + dx²−y² − (dxz + dyz)/2 − dz² is +0.09, with z along the axis of Vzz. These counts move charge from anions to cations, so they compare only between sites with like neighbours, and to about 0.03 electron. A positive imbalance makes Vzz more positive, but uneven p orbitals, which aren't counted, often outweigh it.", "At Ni and P, a coarser mesh of k-points may change the gradient by up to a quarter, or by 0.04 × 10²¹ V/m² where it is small.", "The remaining notes are on the crystal's structure and ground state.", "The crystal lies 82 meV per atom above another structure of this formula, one built by analogy with a form of FeCoP, in space group Pnma."]}, "run_times": {"this_property": ["Our DFT code, r²SCAN single point with electric field gradients, 2 runs (6 atoms): 34 s (5,780 k-points) and 34 s (2,904 k-points) on 4 vCPUs (Intel Xeon).", "Our DFT code, r²SCAN single point (6 atoms, 1,440 k-points): 13 s on 4 vCPUs (Intel Xeon).", "Together these used 5.4 vCPU-minutes."]}}